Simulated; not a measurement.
{"formula": "ScRu2Ga2", "space_group": "P4/mbm", "property": "optical response and colour of a metal", "method": {"name": "r²SCAN", "program": "dft", "known_error": "In our tests on 21 metals, its reflectance near 633 nm missed the measured one by 4 percentage points in the median, but by 19 to 28 in copper, TiN and AuAl₂, and in an earlier test by 38 in VN."}, "notes": ["The spectrum is that of independent particles, without local fields or spin–orbit coupling. The free electrons' damping isn't calculated, but taken as 0.1 eV. The transitions between bands are smeared by 0.1 eV, and their lifetimes, which would smooth peaks and dips, are left out.", "A reflectance is a flat surface's at normal incidence, and the colour is that of its mirror reflection in daylight. They and ε are means over polarisations. The film is free-standing and has that mean ε, and the sunlight is AM1.5G. The sphere is far smaller than the wavelength, and a value for a range is a mean over photon energy. The dip is the lowest clear local minimum from 390 to 750 nm, and its place is only rough.", "The lowest plasmon is taken as the first energy at which ε₁ rises through zero with an ε₂ under 2, or under 5 if that zero is sharp. The strongest peak of energy loss can lie far higher. Over 8 eV ε₁ often grazes zero, so the plasmon can be many eV wide, and another zero could have counted. Its energy hasn't been tested against measurement."], "structure": {"cell": {"a": 7.075, "c": 3.022}, "sites": [["Sc", "2a", 0, 0, 0], ["Ru", "4h", 0.1676, 0.6676, 0.5], ["Ga", "4g", 0.3709, 0.8709, 0]], "relaxed_in": "r²SCAN", "starting_structure": "a calculated one from the Open Quantum Materials Database"}, "values": {"unscreened_plasma_energy_of_free_electrons_eV": 3.36, "polarisation_of_plasmon_and_onset": "none, as they are those of the mean ε", "lowest_plasmon_eV": 19.16, "interband_onset_eV": null, "reflectance_percent": {"450 nm": 43, "550 nm": 58, "633 nm": 58, "650 nm": 58}, "permittivity_at_633_nm": {"ε1": -1.3, "ε2": 25}, "dip_in_reflectance": {"wavelength_nm": 410, "reflectance_percent": 38}, "interband_ε2": {"0.5 eV": 29, "0.75 eV": 33, "1 eV": 45, "1.25 eV": 32, "1.5 eV": 29, "2 eV": 24, "3 eV": 9.7, "5 eV": 12}, "plasmonic_quality_−ε1/ε2_at_633_nm": 0.05, "colour_CIELAB": {"L*": 80, "a*": -4, "b*": 13, "C*": 13}, "sunlight_absorbed_by_an_opaque_piece_percent": 44, "daylight_through_a_10_nm_film_percent": 24, "width_of_hyperbolic_range_eV": 0.0, "absorption_of_a_small_sphere_in_water_um2_per_um3": {"400 to 700 nm": 17, "700 to 1350 nm": 4.2}, "mean_interband_ε2_from_800_to_2500_nm": 35}, "ground_state": {"method": "r²SCAN", "program": "dft", "energy_above_hull_meV_per_atom": 18, "magnetic_order": "none"}, "notes_on_the_results": {"notes": ["The free electrons' plasma energy is 3.36 eV (3.3 across c and 3.4 along c). The mean ε₁ first rises through zero at 0.47 eV, but with an ε₂ of 38 that is too damped to count as a plasmon. The lowest zero that is sharp, or has little loss, is the plasmon at 19.16 eV.", "Up to 8 eV, the mean ε₂ of the transitions between bands has local peaks of 47 at 1.0 eV, 13 at 4.0 eV and 12 at 5.1 eV. It is already over 1 at 0.3 eV, the lowest energy that is looked at, so no onset is given. A clear window, in which it stays under 1 just above the plasmon, is looked for only where the plasmon lies under 5 eV.", "At 633 nm, by axis, ε is −6.6 + 27i across c and 9.3 + 20i along c. Depending on the polarisation, it reflects 63% across c and 49% along c, a contrast of 14 points.", "Between 0.5 and 5 eV, a small sphere of it in water absorbs with its most prominent peak at 4.60 eV, where its cross-section for each volume is 46 μm² per μm³ and ε is −0.19 + 9.4i for the polarisation that absorbs most. The sphere's plasmon needs ε₁ near −3.5 and a small ε₂.", "From 1.55 eV to 2.83 eV, ε₁ is negative for one polarisation and positive for another, and that is the widest of several such stretches. But to count as hyperbolic it has to be larger in size than ε₂ in both, and no such range is 0.05 eV wide. Within that stretch it comes nearest at 2.08 eV, where ε is −7.9 + 23i across c and 7.1 + 21i along c."]}, "run_times": {"this_property": ["r²SCAN single point with independent-particle optics (10 atoms, 400 k-points, 200-point k-mesh for the optics, 148 bands, k·p interpolation between the k-points): 94 s on 4 vCPUs (AMD EPYC)."]}}